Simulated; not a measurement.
{"material": "P6/mmm TaB₂(10-11) on Pm-3m LuPd(110)", "family": "joints between two conductors", "design": {"substrate": "LuPd", "film": "TaB2", "fit": 1}, "method": "One abrupt interface between two stoichiometric slabs in vacuum, at 0 K, with the film strained to the substrate. Indices are on the axes of each space group's standard setting. Each crystal was relaxed beforehand in r²SCAN+rVV10 in VASP. The learned potential PET-MAD ranked its faces and endings, and with D3 chose the arrangement, and but for magnetic metals and some other magnets set the film's thinning and inner displacements and each slab's far face, which DFT holds as they are. r²SCAN+rVV10 in our DFT code (PAW, 480 eV, dipole correction) relaxed up to 6 Å on each side of the interface, and the same atoms of each slab alone, for up to three pairs of endings. The values are those of the pair with the highest work of separation less the cost of its two cuts, which is the potential's less what the bare slabs gain in DFT.", "check_against_measurements": {"summary": "The works were compared with published values for 30 pairs. The 6 pairs of solid elements, whose values rest on estimated surface energies, were 0.27 J/m² off (root mean square), but the 24 of a metal on a carbide, nitride or boride, mostly measured as liquid drops and then raised by 28% (the median by which the solid metals' calculated surface energies exceed their liquids' measured surface tensions), were 1.3 J/m² too high on average, and their differences hardly beat predicting none (1.15 against 1.26 J/m²). The work functions of 41 faces, nearly all of elements, were 0.31 eV off, and 0.11 eV too low on average. Works between other compounds, and the distance, are unchecked. About a fifth of the library was added after this comparison: most of its magnets, ordered alloys and semimetals, every crystal of over 24 atoms, and those with Pr, Nd or a noble gas.", "properties": {"work of separation": {"bar": "missed, with an error in a change of 1.18 J/m², against a bar of 0.45 and 1.44 for predicting no change", "least_change_taken_as_resolved": "1.45 J/m²"}, "contact potential": {"bar": "missed, with an error in a change of 0.41 eV, against a bar of 0.30 and 0.82 for predicting no change", "least_change_taken_as_resolved": "0.45 eV"}}}, "known_limit": "Where our DFT code holds a lanthanide's 4f shell in the core, it uses pslibrary's PAW files with an added f projector. That projector was set by agreement with VASP, so a repeat in VASP isn't wholly independent.", "warnings": ["The 4f electrons of Lu are held in the core, as for a trivalent atom, by pslibrary's PAW files with an added f projector that was set by agreement with VASP.", "Nothing tests how far the two crystals would react in time, or whether this interface could be grown. Other faces, endings or oxygen contents can give very different values."], "substrate": {"formula": "LuPd", "space_group": "Pm-3m", "lattice_lengths_A": [3.395, 3.395, 3.395], "face": "(110)", "cells_in_the_ending": 1, "outer_planes_before_relaxing": "LuPd, LuPd at 2.4 Å", "on_the_relaxed_bare_face": "each element's outermost atom lies at a depth of 0.0 Å for Lu and 0.3 Å for Pd", "bare_work_function_eV": 3.53}, "film": {"formula": "TaB2", "space_group": "P6/mmm", "lattice_lengths_A": [3.082, 3.082, 3.31], "face": "(10-11)", "cells_in_the_ending": 1, "outer_planes_before_relaxing": "B, Ta at 0.3 Å, B at 0.7 Å, B at 2.1 Å", "on_the_relaxed_bare_face": "each element's outermost atom lies at a depth of 0.0 Å for B and 0.4 Å for Ta", "note": "The lattice lengths are the unstrained crystal's, and the bare levels the strained film's.", "bare_work_function_eV": 4.46}, "fit": "4 cells of TaB₂(10-11) on 3 of LuPd(110), with [1-210] along [1-11], in 48.9 Å² and 102 atoms; the film is strained by −2.2% and −4.6% in the plane and +1.6% along its normal", "values": {"work_of_separation_J_per_m2": 2.82, "shortest_distance_across_A": 2.29, "contact_potential_eV": 0.93}, "standard_errors": {}, "definitions": {"work_of_separation_J_per_m2": "The energy to part the interface into two relaxed slabs, with the film still strained.", "shortest_distance_across_A": "The shortest distance between an atom of the substrate and one of the film.", "contact_potential_eV": "The film's work function less the substrate's, on the bare faces that join."}, "search": ["the learned potential PET-MAD, with D3's dispersion, relaxed 32 placings, and has a work of separation of 3.32 J/m² for this one", "LuPd ends, before relaxing and in one cell of its face, in LuPd, LuPd at 2.4 Å", "TaB₂ ends, before relaxing and in one cell of its face, in B, Ta at 0.3 Å, B at 0.7 Å, B at 2.1 Å"], "other_endings": [], "bonding": "shortest distance across 2.29 Å (B–Pd, the film's atom first); contacts within 1.17 times their covalent radii and 0.7 Å of both atoms' shortest: B–Pd 8.2 per nm² at 2.29–2.44 Å, B–Lu 14.3 per nm² at 2.53–3.04 Å, Ta–Pd 6.1 per nm² at 2.90–3.07 Å, Ta–Lu 6.1 per nm² at 3.03–3.06 Å", "structure": {"cell_A": [[3.396, 4.802, 0.0], [-6.791, 4.802, 0.0], [0.0, 0.0, 36.0]], "symbols": "Lu Pd Lu Pd Lu Pd Lu Pd Lu Pd Lu Pd Lu Pd Lu Pd Lu Pd Lu Pd Lu Pd Lu Pd Lu Pd Lu Pd Lu Pd B Ta B B Ta B B Ta B B Ta B B Ta B B Ta B B Ta B B Ta B B Ta B B Ta B B Ta B B Ta B B Ta B B Ta B B Ta B B Ta B B Ta B B Ta B B Ta B B Ta B B Ta B B Ta B B Ta B B Ta B", "substrate_atoms": 30, "positions_from_the_learned_potential_A": [[-3.4, 4.79, 6.56], [-1.7, 7.19, 6.82], [-3.4, 7.2, 9.04], [-1.7, 4.79, 8.9], [-3.4, 4.8, 11.39], [-1.7, 7.2, 11.39], [-3.38, 7.23, 13.72], [-1.71, 4.89, 13.74], [-3.59, 5.03, 16.26], [-1.61, 7.19, 16.11], [-3.4, 9.59, 6.56], [-5.09, 7.19, 6.82], [-0.0, 2.39, 9.04], [-5.09, 4.79, 8.9], [0.0, 0.0, 11.39], [1.7, 2.4, 11.39], [-0.02, 2.41, 13.74], [-5.01, 4.8, 13.72], [0.02, 0.08, 15.93], [1.81, 2.68, 16.1], [-0.0, 4.79, 6.56], [-1.7, 2.39, 6.82], [-0.0, 7.2, 9.04], [1.7, 4.79, 8.9], [0.0, 4.8, 11.39], [-1.7, 2.4, 11.39], [-3.34, 2.42, 13.92], [1.57, 4.81, 13.81], [-0.24, 4.54, 16.22], [-1.93, 2.08, 16.5], [-0.98, 3.18, 29.44], [-0.41, 0.97, 29.0], [-2.34, 2.34, 29.04], [-3.22, 2.96, 27.34], [-0.92, 3.13, 27.01], [-2.84, 4.49, 26.65], [-1.21, 1.53, 25.26], [-3.13, 2.89, 24.91], [-0.8, 3.04, 24.55], [-1.69, 3.68, 23.15], [-1.06, 1.43, 22.8], [-2.98, 2.79, 22.45], [0.36, 2.22, 21.04], [-1.56, 3.59, 20.7], [-0.94, 1.36, 20.35], [-1.85, 2.0, 18.92], [0.46, 2.14, 18.63], [-1.5, 3.53, 18.22], [-3.53, 6.78, 29.44], [-2.96, 4.57, 29.0], [-4.89, 5.94, 29.04], [1.02, 1.76, 27.34], [-3.46, 6.73, 27.01], [1.41, 3.29, 26.65], [-3.75, 5.14, 25.26], [1.12, 1.69, 24.91], [-3.34, 6.65, 24.55], [-4.24, 7.28, 23.15], [-3.61, 5.03, 22.81], [-5.52, 6.39, 22.44], [-2.19, 5.83, 21.08], [-4.11, 7.18, 20.69], [-3.5, 4.96, 20.37], [-4.37, 5.59, 18.83], [-2.06, 5.77, 18.74], [-3.98, 7.1, 18.15], [0.72, 5.58, 29.44], [1.29, 3.37, 29.0], [-0.64, 4.74, 29.04], [-1.52, 5.36, 27.34], [0.78, 5.53, 27.01], [-1.14, 6.89, 26.65], [0.49, 3.94, 25.26], [-1.43, 5.29, 24.91], [0.9, 5.45, 24.55], [0.01, 6.08, 23.15], [0.64, 3.83, 22.8], [-1.28, 5.19, 22.45], [2.06, 4.63, 21.04], [0.14, 5.98, 20.71], [0.75, 3.74, 20.34], [-0.16, 4.39, 18.83], [2.15, 4.56, 18.67], [0.24, 5.94, 18.28], [-5.22, 4.38, 29.44], [-1.26, 6.97, 29.0], [-3.19, 8.34, 29.04], [2.72, 4.16, 27.34], [-5.16, 4.33, 27.01], [-0.29, 0.89, 26.65], [-2.06, 7.54, 25.26], [2.82, 4.09, 24.91], [-5.04, 4.24, 24.55], [-5.94, 4.88, 23.15], [-1.91, 7.44, 22.81], [-3.83, 8.79, 22.44], [-3.89, 3.43, 21.08], [-5.81, 4.79, 20.66], [-1.81, 7.36, 20.39], [-2.7, 7.98, 18.83], [-3.79, 3.33, 18.74], [-5.67, 4.7, 18.22]], "relaxed_positions_A": [[-3.4, 4.79, 6.56], [-1.7, 7.19, 6.82], [-3.4, 7.2, 9.04], [-1.7, 4.79, 8.9], [-3.4, 4.8, 11.39], [-1.7, 7.2, 11.39], [-3.38, 7.22, 13.72], [-1.71, 4.88, 13.74], [-3.53, 5.02, 16.2], [-1.58, 7.17, 16.08], [-3.4, 9.59, 6.56], [-5.09, 7.19, 6.82], [-0.0, 2.39, 9.04], [-5.09, 4.79, 8.9], [0.0, 0.0, 11.39], [1.7, 2.4, 11.39], [-0.0, 2.38, 13.77], [-5.0, 4.77, 13.72], [0.06, -0.01, 15.98], [1.77, 2.67, 16.12], [-0.0, 4.79, 6.56], [-1.7, 2.39, 6.82], [-0.0, 7.2, 9.04], [1.7, 4.79, 8.9], [0.0, 4.8, 11.39], [-1.7, 2.4, 11.39], [-3.32, 2.42, 13.91], [1.59, 4.79, 13.84], [-0.2, 4.58, 16.21], [-1.82, 2.06, 16.5], [-0.99, 3.18, 29.49], [-0.42, 0.98, 29.06], [-2.35, 2.35, 29.09], [-3.23, 2.96, 27.4], [-0.93, 3.14, 27.06], [-2.85, 4.49, 26.71], [-1.22, 1.54, 25.31], [-3.14, 2.9, 24.96], [-0.81, 3.05, 24.61], [-1.7, 3.68, 23.21], [-1.08, 1.44, 22.86], [-2.99, 2.8, 22.48], [0.33, 2.24, 21.07], [-1.58, 3.6, 20.73], [-0.97, 1.37, 20.38], [-1.87, 2.02, 18.89], [0.45, 2.16, 18.65], [-1.53, 3.56, 18.2], [-3.54, 6.78, 29.49], [-2.97, 4.58, 29.06], [-4.9, 5.95, 29.09], [1.01, 1.76, 27.4], [-3.48, 6.74, 27.06], [1.39, 3.29, 26.71], [-3.77, 5.14, 25.31], [1.11, 1.7, 24.96], [-3.36, 6.65, 24.61], [-4.25, 7.28, 23.21], [-3.62, 5.04, 22.87], [-5.54, 6.39, 22.47], [-2.22, 5.85, 21.1], [-4.13, 7.19, 20.74], [-3.52, 4.97, 20.39], [-4.39, 5.61, 18.83], [-2.09, 5.79, 18.75], [-4.01, 7.12, 18.14], [0.71, 5.58, 29.49], [1.28, 3.38, 29.06], [-0.66, 4.75, 29.09], [-1.53, 5.36, 27.4], [0.77, 5.54, 27.06], [-1.15, 6.89, 26.71], [0.48, 3.94, 25.31], [-1.44, 5.3, 24.96], [0.89, 5.45, 24.61], [-0.01, 6.08, 23.21], [0.62, 3.84, 22.85], [-1.29, 5.19, 22.48], [2.03, 4.64, 21.07], [0.12, 6.0, 20.76], [0.72, 3.76, 20.36], [-0.19, 4.41, 18.84], [2.12, 4.57, 18.71], [0.2, 5.96, 18.31], [-5.24, 4.38, 29.49], [-1.27, 6.98, 29.06], [-3.2, 8.35, 29.09], [2.71, 4.16, 27.4], [-5.17, 4.34, 27.06], [-0.3, 0.89, 26.71], [-2.07, 7.54, 25.31], [2.8, 4.1, 24.96], [-5.05, 4.25, 24.61], [-5.95, 4.88, 23.21], [-1.93, 7.44, 22.86], [-3.84, 8.8, 22.47], [-3.92, 3.45, 21.1], [-5.83, 4.8, 20.72], [-1.83, 7.38, 20.41], [-2.74, 8.0, 18.82], [-3.83, 3.35, 18.75], [-5.72, 4.74, 18.29]], "largest_force_eV_per_A": 0.025}, "run_times": ["structure search with the learned potential PET-MAD and D3 (102 atoms): 127 s on 16 vCPUs (AMD EPYC).", "r²SCAN+rVV10 relaxation of a slab in our DFT code, 2 runs (30 to 102 atoms): 114 to 351 s each on 16 vCPUs (AMD EPYC).", "r²SCAN+rVV10 single point of a slab in our DFT code, 2 runs (30 to 102 atoms): 58 to 449 s each on 16 vCPUs (AMD EPYC).", "r²SCAN+rVV10 relaxation of a slab in our DFT code (72 atoms): 100 s on 16 vCPUs (AMD EPYC).", "r²SCAN+rVV10 single point of a slab in our DFT code (72 atoms): 53 s on 16 vCPUs (AMD EPYC)."]}